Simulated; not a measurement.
{"formula": "GdYCr2O8", "space_group": "I-4m2", "property": "refractive index and optical absorption", "method": {"name": "r²SCAN+U by independent particles, moved to HSE06's gap, without excitons, local fields, phonons or spin–orbit coupling", "program": "dft", "known_error": "We have no test on magnets, and in our tests on 54 other crystals with direct gaps over 1.2 eV, it missed the refractive index measured below the gap by 3% on average."}, "notes": ["Those differ slightly, which adds to the error of any difference between the runs, and can by itself fail a check.", "HSE06 can hold up moments and open a false gap in a compound that is really a metal, as many with one d electron or a mixed valence are.", "The onsets share the error of HSE06's gap. In our tests on 44 magnetic insulators of 3d metals, HSE06 missed the measured gap, mostly an edge of absorption, by 0.7 eV on average, and was usually too wide.", "Coordinates of k are in the reciprocal axes of the conventional cell.", "The remaining notes are on the crystal's structure and ground state.", "In our tests on oxides, the gap in r²SCAN with a U missed measured ones by 0.5 eV on average, and was about as often too wide as too narrow.", "r²SCAN+U can choose the wrong magnetic order, or give one to a crystal that really has none."], "caution": "Some of these results are doubtful; see the notes after them.", "values": {"refractive_index_at_long_wavelengths": 2.15, "electronic_permittivity": 4.64, "refractive_index_at_589_nm": 2.44, "refractive_index_at_589_nm_by_polarisation": {"across c": 2.42, "along c": 2.47}, "birefringence_at_long_wavelengths": 0.129, "birefringence_at_589_nm": 0.048, "abbe_number": null, "onset_of_direct_absorption_at_1_per_μm_eV": 2.43, "onset_above_band_gap_eV": 0.59, "onset_of_direct_absorption_at_10_per_μm_eV": 2.49, "direct_absorption_at_589_nm_per_μm": 0, "efficiency_of_an_ideal_solar_cell_0.5_μm_thick_by_direct_absorption_percent": 9.1}, "structure": {"cell": {"a": 7.154, "c": 6.272}, "sites": [["Gd", "2a", 0, 0, 0], ["Y", "2c", 0, 0.5, 0.25], ["Cr", "2b", 0, 0, 0.5], ["Cr", "2d", 0, 0.5, 0.75], ["O", "8i", 0.184, 0, 0.6712], ["O", "8i", 0.32, 0, 0.0754]], "relaxed_in": "r²SCAN+U (U = 1 eV on Cr)", "starting_structure": "a guess, made by putting other elements into another crystal's structure, and relaxing or resizing it with learned potentials"}, "ground_state": {"method": "r²SCAN+U", "program": "dft", "energy_above_hull_meV_per_atom": 4, "magnetic_order": "ferromagnetic"}, "notes_on_the_results": {"notes": ["Every transition is moved up by 1.88 eV, which makes the least direct gap 2.22 eV, as in HSE06. The band gap in HSE06 is 1.83 eV, and without phonons nothing is absorbed between the two. The spectrum's run in the DFT code moved the transitions up by 1.08 eV, and our own script moved them from there to HSE06's direct gap, keeping their dipoles and finding the change in ε₁ by the Kramers–Kronig relation.", "The transition across r²SCAN+U's least direct gap, at the zone-boundary point k = (1, 0, 0), is forbidden or nearly so: its Kane energy 2|p|²/m is under 0.01 eV. No transition at that point up to 3.0 eV higher has a mean Kane energy of 1 eV.", "The polarisations' onsets lie close together: their spread, from where one reaches 1 per μm to where all do, is 0.01 eV.", "Up to 9 eV, the mean ε₂, smoothed by 0.1 eV, has 5 peaks, of which the lowest in energy and the most prominent are 7.0 at 2.6 eV, 2.5 at 4.8 eV, 2.5 at 5.8 eV and 5.9 at 7.5 eV.", "The mean index rises by 1.2961 from 656 to 486 nm, for an Abbe number of 1.1, which doesn't count, since the crystal absorbs at or near those wavelengths.", "The mean indices, the absorption, its onsets and the efficiency are from n and k averaged over the three principal polarisations, whose permittivities are the eigenvalues of the complex tensor. The electronic permittivity is the mean of those eigenvalues in the static limit, and so needn't be the mean index squared.", "Sunlight (AM1.5G) offers 18.7 mA/cm² above the band gap of 1.83 eV, of which a film 500 nm thick on a mirror, with no reflection at its front, absorbs 6.5 by direct transitions. With only the radiative loss of a perfect absorber with that gap, a film's efficiency would be 9.1%. With so indirect a gap a real film also absorbs with a phonon's help, as silicon does, and could be far more efficient. That is as uncertain as the absorption near the edge.", "The shift exceeds the gap that it corrects, so the strength of the absorption near the edge is uncertain. Where that absorption is strong, the index is uncertain too, even at long wavelengths. In a magnet one shift for all transitions is crude, and those within an ion's own shell, which colour many such crystals, are missing. r²SCAN+U misplaces the f levels of Gd, so the transitions from or to them are unreliable."]}, "run_times": {"this_property": ["HSE06 single point with band energies (12 atoms, 45 k-points, bands at 7 k-points, spin-polarised): 37 s on 16 vCPUs (Intel Xeon).", "PBEsol+U single point (12 atoms, 3×3×3 k-mesh, spin-polarised): 29 s on 4 vCPUs (Intel Xeon).", "PBEsol+U search for the lowest filling of the orbitals (12 atoms, 3×3×3 k-mesh, spin-polarised, light settings): 3.8 min on 4 vCPUs (Intel Xeon).", "PBEsol+U single point (12 atoms, 3×3×3 k-mesh, spin-polarised): 9 s on 16 vCPUs (Intel Xeon).", "HSE06 single point with band energies, 2 runs (12 atoms, 45 k-points, spin-polarised): 3.0 min (bands at 7 k-points) and 4.8 min (bands at 1 k-point) on 16 vCPUs (Intel Xeon).", "r²SCAN+U single point with independent-particle optics (12 atoms, 256 k-points, 120 bands, k·p interpolation between the k-points, spin-polarised): 2.5 min on 4 vCPUs (Intel Xeon).", "r²SCAN+U single point with independent-particle optics (12 atoms, 256 k-points, 1 k-point for the optics, 42 empty bands, spin-polarised): 2.5 min on 4 vCPUs (Intel Xeon).", "Together these used 2.9 vCPU-hours.", "Of these, the runs added for a hybrid functional (methods run: HSE06, PBEsol+U) used 2.6 vCPU-hours.", "Of these, the runs added for an absorption spectrum (methods run: r²SCAN+U) used 20 vCPU-minutes.", "A calculation may also rest on runs that weren't added for it."]}}